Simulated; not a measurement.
{"film": "amorphous In–Ga–Zn oxide (In:Ga:Zn = 1:3:2)", "defect": "one added H", "method": "Plane-wave PAW DFT in VASP 6.6.1, with the potentials In_d, Ga_d_GW, Zn, O and H, at 450 eV, in a periodic amorphous cell of about 72 metal atoms, made self-consistent at the one k-point (¼, ¼, ¼). Each run begins with a rough one in PBEsol, which in a charged cell gives a BRMIX warning, as it starts from neutral atoms. Every run is a single point at a structure that r²SCAN relaxed in our DFT code, in a cell that a learned potential had quenched. A defect's structure is a minimum from a search about one site. It needn't be the lowest there, nor its charge the stable one. The cell has one defect for about 100 O, and a uniform background cancels any charge. Its O are matched to the perfect film's by the least movement, which also names any vacant site, and a distance from the defect is from the nearest of that site and its H. The O K edge is the absorption of X-rays by one O's 1s electron, in the dipole approximation, as the mean of three polarisations. The cell is made self-consistent, without spin, with a whole 1s electron or half of one taken from that O and from the cell, in the meta-GGA r²SCAN or LAK. With that density held, the empty levels are found at four special k-points. A line's energy is its level, plus the cost in total energy of the whole hole in the same functional, plus one constant for each method, which puts crystalline ZnO's highest peak at 537.6 eV, the median of seven published spectra, which span 1.1 eV. Lines are Gaussians, 1 eV wide at half height, and there are no vibrations or excitations of a second electron. Everything is for 528 to 548 eV. The edge is where the cross-section first reaches 0.25 Mb, the mean energy is weighted by it, and a peak is a maximum that stands out by 3% of the highest. An initial-state shift is the depth of r²SCAN's 1s level with no hole, less the mean in the perfect cell. For that, the levels of the half of the atoms that lie furthest from the defect are aligned with the perfect cell's. The O is the hydroxyl's, or at a vacancy the one within 4 Å whose level the vacancy changes most, up or down. It's compared with the O at the same site of the perfect film. A film's spectrum would be the mean over all its O. The initial-state shifts aren't corrected for the charged defect's periodic images or background. In, Ga and Zn count as bonded to O within 2.65, 2.35 and 2.5 Å, and to H within 2.45, 2.2 and 2.25, and H to O within 1.3.", "film's_making": "The film is modelled by 8 cubic, periodic and stoichiometric cells of 168 atoms, with no surface and no hydrogen of their own. A learned potential cooled each from a melt, at 10 K/ps from 1,900 to 700 K, at no pressure. r²SCAN relaxed the cells to zero pressure, though a cube keeps a shear stress of about 1 GPa, and aged them: it put a vacancy (neutral, and +2) or a proton at each O, or a hydride beside each metal atom, relaxed, undid that and relaxed again, and kept any form that was over 0.04 eV lower with no O–O or metal–metal bond. A wider search can still find lower ones. A sputtered or ALD film isn't made so, and its structure may differ.", "known_errors": "At three sites in r²SCAN with a whole hole, a 3×3×3 mesh in place of the four k-points changed the cross-section by 1% on average, and moved the edge and peaks by at most 0.1 eV, though a faint peak can come or go. No larger cell was tried, and no second code has repeated a spectrum.", "lab_check": "Six measured peaks of crystalline β-Ga₂O₃, In₂O₃ and Mg(OH)₂ were compared with our nearest ones. On the scale that we had fixed beforehand, from the highest peaks of ZnO and MgO, r²SCAN's with a whole hole were 1.0 eV off on average, or 30% of the peaks' spacing, which misses our bar of 15%. That matched different peaks of MgO, so after seeing the spectra we set the scale here on ZnO alone. On it the miss is 0.5 eV (15%) with a whole hole in either functional, which is no fresh test. Half a hole does as well on the oxides, but gives no separate first peak in the hydroxide. The heights weren't checked, and we found no measured spectrum of a film like these or of a defect.", "series": "O K edges: added H atoms in amorphous In–Ga–Zn oxide (In:Ga:Zn = 1:3:2)", "cell": {"name": "cell 4, site 126, from a later search", "atoms_with_no_defect": "In12 Ga36 Zn24 O96", "side_Å": 12.92, "film's_density_g/cm³": 5.48}, "charge": "+1", "hydrogen_is": "a hydroxyl", "atoms_within_4_Å_of_the_defect_or_described_below,_by_their_numbers_in_this_cell,_xyz_in_Å": "H 168: 0.00 0.00 0.00; O 76: 0.55 0.36 -0.75; O 132: -1.04 -0.73 0.91; Ga 18: -2.21 -0.44 -0.52; Zn 63: 2.25 -0.63 -0.34; Zn 64: 0.01 2.13 -1.19; Ga 47: 0.01 -2.24 1.42; Zn 51: 0.25 -0.58 -2.59; O 84: 0.45 2.07 1.67; O 81: 1.80 -1.75 1.24; O 75: -1.51 -1.42 -1.90; In 0: -1.19 0.93 2.40; O 109: -2.57 1.23 -1.13; O 99: 2.09 -1.34 -2.14; O 139: 3.14 0.97 0.38; Ga 44: 2.25 1.66 1.83; O 150: -0.36 1.35 -3.11; O 82: -0.32 -3.48 0.00; O 117: -0.02 -0.28 3.61; O 163: -1.01 3.55 -0.37; Ga 29: -1.41 -3.18 -1.47; O 161: -2.98 1.63 1.65; O 126: 1.76 2.80 -2.12", "O": "atom 76", "is": "a hydroxyl's O", "neighbours_(and_how_many_O_each_metal_has)": "Zn at 1.91 Å (4 O), Zn at 2.01 Å (4 O), Zn at 2.09 Å (5 O); H at 0.993 Å", "from_the_defect_Å": 0.99, "in_the_perfect_film": "Zn at 1.89 Å (4 O), Zn at 1.92 Å (4 O), Zn at 2.03 Å (4 O), Ga at 2.07 Å (5 O)", "moved_from_there_Å": 0.52, "initial-state_shift_in_r²SCAN_eV": 0.1, "of_which_the_change_from_the_perfect_film_eV": 0.53, "absorption_in_the_perfect_film": {"cross-section_in_Mb_at_every_0.5_eV_from_528_eV": {"r²SCAN, whole hole": "0.00 0.00 0.00 0.00 0.00 0.01 0.03 0.07 0.15 0.28 0.47 0.77 1.02 1.04 0.97 0.87 0.74 0.63 0.62 0.65 0.70 0.71 0.72 0.76 0.72 0.72 0.76 0.71 0.59 0.51 0.48 0.49 0.49 0.46 0.43 0.41 0.39 0.37 0.34 0.34 0.33", "r²SCAN, half a hole": "0.00 0.00 0.00 0.00 0.01 0.03 0.06 0.11 0.18 0.27 0.46 0.70 0.84 0.97 1.04 0.97 0.84 0.76 0.72 0.69 0.66 0.69 0.83 1.00 0.99 0.94 0.89 0.82 0.75 0.67 0.64 0.63 0.61 0.59 0.56 0.53 0.49 0.45 0.43 0.42 0.39", "LAK, whole hole": "0.00 0.00 0.00 0.00 0.00 0.01 0.03 0.08 0.17 0.30 0.50 0.81 0.99 0.99 0.93 0.83 0.68 0.59 0.60 0.62 0.65 0.66 0.70 0.75 0.71 0.70 0.73 0.68 0.56 0.49 0.45 0.47 0.48 0.46 0.43 0.40 0.38 0.35 0.33 0.33 0.33"}, "peaks_in_eV_(and_Mb)": {"r²SCAN, whole hole": "534.3 (1.05), 539.5 (0.76), 541.0 (0.76)", "r²SCAN, half a hole": "534.9 (1.04), 539.7 (1.01)", "LAK, whole hole": "534.2 (1.00), 539.5 (0.75), 541.0 (0.73)"}, "edge_eV": {"r²SCAN, whole hole": 532.4, "r²SCAN, half a hole": 532.4, "LAK, whole hole": 532.33}, "mean_energy_eV": {"r²SCAN, whole hole": 539.08, "r²SCAN, half a hole": 539.46, "LAK, whole hole": 539.05}}, "absorption_with_the_defect": {"cross-section_in_Mb_at_every_0.5_eV_from_528_eV": {"r²SCAN, whole hole": "0.00 0.00 0.00 0.00 0.00 0.00 0.00 0.00 0.01 0.03 0.08 0.15 0.26 0.45 0.66 0.75 0.75 0.77 0.80 0.79 0.87 0.95 1.03 1.21 1.27 1.26 1.16 1.01 0.95 0.87 0.72 0.58 0.47 0.39 0.33 0.29 0.28 0.31 0.34 0.33 0.30", "r²SCAN, half a hole": "0.00 0.00 0.00 0.00 0.00 0.00 0.00 0.01 0.03 0.06 0.09 0.14 0.24 0.40 0.53 0.60 0.65 0.68 0.64 0.68 0.81 0.80 0.73 0.71 0.80 1.03 1.30 1.50 1.67 1.63 1.34 0.99 0.77 0.58 0.45 0.40 0.41 0.46 0.46 0.41 0.38", "LAK, whole hole": "0.00 0.00 0.00 0.00 0.00 0.00 0.00 0.00 0.01 0.03 0.08 0.15 0.25 0.42 0.62 0.74 0.76 0.76 0.77 0.75 0.84 0.95 1.05 1.22 1.25 1.17 1.09 0.97 0.92 0.88 0.73 0.58 0.47 0.39 0.33 0.29 0.28 0.30 0.34 0.33 0.30"}, "peaks_in_eV_(and_Mb)": {"r²SCAN, whole hole": "539.9 (1.27), 547.1 (0.35)", "r²SCAN, half a hole": "538.2 (0.83), 542.2 (1.69), 546.7 (0.47)", "LAK, whole hole": "539.8 (1.26), 547.1 (0.34)"}, "edge_eV": {"r²SCAN, whole hole": 533.95, "r²SCAN, half a hole": 534.02, "LAK, whole hole": 533.99}, "mean_energy_eV": {"r²SCAN, whole hole": 540.04, "r²SCAN, half a hole": 540.84, "LAK, whole hole": 540.06}}, "change_from_the_perfect_film_eV": {"edge": {"r²SCAN, whole hole": 1.55, "r²SCAN, half a hole": 1.62, "LAK, whole hole": 1.66}, "mean energy": {"r²SCAN, whole hole": 0.96, "r²SCAN, half a hole": 1.38, "LAK, whole hole": 1.01}}, "run_times": ["r²SCAN ground state, with core levels and field gradients, in VASP, 2 runs (168 to 169 atoms): 480 to 820 s each on 16 vCPUs (AMD EPYC, Intel Xeon).", "r²SCAN single point with a core hole, and its absorption at that density, in VASP, 2 runs (168 to 169 atoms): 1,565 to 2,360 s each on 16 vCPUs (AMD EPYC, Intel Xeon).", "r²SCAN single point with half a core hole, and its absorption at that density, in VASP, 2 runs (168 to 169 atoms): 2,306 to 4,123 s each on 16 vCPUs (AMD EPYC).", "LAK single point with a core hole, and its absorption at that density, in VASP, 2 runs (168 to 169 atoms): 1,926 to 2,225 s each on 16 vCPUs (Intel Xeon).", "LAK ground state, with core levels and field gradients, in VASP, 2 runs (168 to 169 atoms): 602 to 666 s each on 16 vCPUs (Intel Xeon)."]}